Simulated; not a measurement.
{"formula": "CaAsP", "space_group": "Cc", "property": "refractive index and optical absorption", "method": {"name": "r²SCAN by independent particles, moved to HSE06's gap, without excitons, local fields, phonons or spin–orbit coupling", "program": "dft", "known_error": "In our tests on 54 crystals with direct gaps over 1.2 eV, it missed the refractive index measured below the gap by 3% on average, while Abbe numbers were about a quarter too high, and absorption near the edge was often only half the measured."}, "notes": ["The onsets share the error of HSE06's gap. In our tests on 150 semiconductors to which it gave 1 to 4 eV, HSE06 missed the measured gap by 0.3 eV on average, and was up to about 1 eV too narrow in ionic ones.", "Coordinates of k are in the reciprocal axes of the conventional cell."], "structure": {"cell": {"a": 5.522, "b": 9.566, "c": 5.722, "beta": 114.78}, "sites": [["Ca", "4a", 0, 0.1322, 0], ["As", "4a", 0.0945, 0.3928, 0.7265], ["P", "4a", 0.4071, 0.1086, 0.7756]], "relaxed_in": "r²SCAN", "starting_structure": "a calculated one from the Alexandria database"}, "values": {"refractive_index_at_long_wavelengths": 3.37, "electronic_permittivity": 11.4, "refractive_index_at_589_nm": 3.85, "refractive_index_at_589_nm_by_polarisation": {"at 43° from a": 3.61, "at 18° from c": 3.89, "along b": 4.06}, "birefringence_at_long_wavelengths": 0.581, "birefringence_at_589_nm": 0.451, "abbe_number": null, "onset_of_direct_absorption_at_1_per_μm_eV": 1.27, "onset_above_band_gap_eV": 0.24, "onset_of_direct_absorption_at_10_per_μm_eV": 1.82, "direct_absorption_at_589_nm_per_μm": 14, "efficiency_of_an_ideal_solar_cell_0.5_μm_thick_by_direct_absorption_percent": 24.5}, "ground_state": {"method": "r²SCAN", "program": "dft", "energy_above_hull_meV_per_atom": 69, "magnetic_order": "none"}, "notes_on_the_results": {"notes": ["Every transition is moved up by 0.33 eV, which makes the least direct gap 1.27 eV, as in HSE06. The band gap in HSE06 is 1.02 eV, and without phonons nothing is absorbed between the two.", "The transition across r²SCAN's least direct gap, at the zone-boundary point k = (0.5, 0.5, 0), is allowed: its Kane energy 2|p|²/m is 2.59 eV, as a mean over polarisations.", "Some polarisation reaches 1 per μm at 1.27 eV, and at 1.53 eV all of them do, a spread of 0.26 eV. The first polarisation lies along b and the last at 38° from a, 90° apart.", "Up to 8 eV, the mean ε₂, smoothed by 0.1 eV, has peaks of 14 at 3.1 eV and 16 at 4.3 eV.", "Light of 589 nm lies above the direct gap, so the index there is the real part of a complex one, which we haven't tested and which can change fast with the wavelength. The mean index doesn't rise from 656 nm to 486, where it is 3.76 and 3.76, so it has no Abbe number.", "Sunlight (AM1.5G) offers 46.9 mA/cm² above the band gap of 1.02 eV, of which a film 500 nm thick on a mirror, with no reflection at its front, absorbs 36.6 by direct transitions. With only the radiative loss of a perfect absorber with that gap, a film's efficiency would be 24.5%.", "The remaining notes are on the crystal's structure and ground state.", "At its size, the gap in r²SCAN is typically 20 to 40% too narrow, by our tests, and can be under half the real one."]}, "run_times": {"this_property": ["HSE06 single point with band energies (6 atoms, 5×5×5 k-mesh, bands at 8 k-points): 22 s on 16 vCPUs (AMD EPYC).", "r²SCAN single point with independent-particle optics (6 atoms, 240 k-points, 120-point k-mesh for the optics, 67 bands, k·p interpolation between the k-points): 46 s on 4 vCPUs (AMD EPYC).", "r²SCAN single point with independent-particle optics (6 atoms, 240 k-points, 1 k-point for the optics, 20 empty bands): 25 s on 4 vCPUs (AMD EPYC).", "Together these used 11 vCPU-minutes."]}}